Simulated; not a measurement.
{"formula": "TlRu(SO4)2", "space_group": "C2/m", "property": "electric field gradients and quadrupole couplings", "method": {"name": "r²SCAN", "program": "dft", "known_error": "In our tests on 74 crystals, none a known magnet or with a U, 83 quadrupole couplings lay typically 10% from the measured ones, but small ones can be far off, and in four salts with nearly degenerate d orbitals Fe's Mössbauer splittings were mostly 1.6 to 3 times too large."}, "notes": ["The gradients are for atoms at rest. Vzz is the tensor's principal value of largest size. A coupling is the size of eQVzz/h, for the isotope's tabulated quadrupole moment Q (Stone, IAEA, INDC(NDS)-0833, 2021). A site's number counts its element's sites in the structure's order.", "Spin–orbit coupling is left out, which can move the gradients at and beside Tl. In our tests it moved some heavy elements' by next to nothing, and Bi's in Bi₂Se₃ by over half.", "We haven't compared a gradient at Tl with measurement, so the known error doesn't cover it.", "The gradients are those of the magnetic state, whose order, uneven filling of the orbitals or slight distortion can give a site a gradient or an asymmetry that the structure's symmetry forbids. Where it makes a site's atoms differ, the largest is given. An NQR line leaves out the hyperfine field of that order, which would split it.", "The remaining notes are on the crystal's structure and ground state.", "The magnetic orders were compared without spin–orbit coupling, which is strong on Ru, and can change which is lowest.", "r²SCAN can choose the wrong magnetic order, or give one to a crystal that really has none."], "caution": "The crystal's structure or ground state is in some doubt; see the notes after the results.", "values": {"sites": {"Tl": {"Vzz_1e21_V_per_m2": -6.86, "asymmetry": 0.55}, "Ru": {"Vzz_1e21_V_per_m2": -16.4, "asymmetry": 0.64, "isotope": "101Ru", "quadrupole_coupling_size_MHz": 183, "highest_NQR_line_MHz": 51.3}, "S": {"Vzz_1e21_V_per_m2": -2.54, "asymmetry": 0.08, "isotope": "33S", "quadrupole_coupling_size_MHz": 4.25, "highest_NQR_line_MHz": 2.13}, "O1": {"Vzz_1e21_V_per_m2": 15.0, "asymmetry": 0.35, "Vzz_axis": "towards a neighbouring S", "isotope": "17O", "quadrupole_coupling_size_MHz": 9.31, "highest_NQR_line_MHz": 2.73}, "O2": {"Vzz_1e21_V_per_m2": 12.7, "asymmetry": 0.06, "Vzz_axis": "towards a neighbouring S", "isotope": "17O", "quadrupole_coupling_size_MHz": 7.86, "highest_NQR_line_MHz": 2.35}, "O3": {"Vzz_1e21_V_per_m2": 14.5, "asymmetry": 0.31, "Vzz_axis": "towards a neighbouring S", "isotope": "17O", "quadrupole_coupling_size_MHz": 8.97, "highest_NQR_line_MHz": 2.64}}}, "structure": {"cell": {"a": 8.13, "b": 5.192, "c": 8.215, "beta": 95.76}, "sites": [["Tl", "2a", 0, 0, 0], ["Ru", "2c", 0, 0, 0.5], ["S", "4i", 0.3791, 0, 0.6897], ["O", "4i", 0.2541, 0, 0.5478], ["O", "4i", 0.3179, 0, 0.8492], ["O", "8j", 0.0099, 0.2684, 0.3215]], "relaxed_in": "r²SCAN", "starting_structure": "a calculated one from the Alexandria database"}, "ground_state": {"method": "r²SCAN", "program": "dft", "energy_above_hull_meV_per_atom": 7, "magnetic_order": "antiferromagnetic"}, "notes_on_the_results": {"notes": ["By Löwdin's projections, O1's p orbital along the axis of Vzz holds 1.43 electrons, and the two across it 1.78 each on average; O2's p orbital along the axis of Vzz holds 1.44 electrons, and the two across it 1.75 each on average; O3's p orbital along the axis of Vzz holds 1.42 electrons, and the two across it 1.77 each on average. These counts move charge from anions to cations, so they compare only between sites with like neighbours, and to about 0.03 electron. In our tests such counts followed large changes of a gradient, but not always those of about 10%.", "The remaining notes are on the crystal's structure and ground state.", "The crystal lies 7 meV per atom above another structure of this formula, one from our own calculations in space group R-3.", "Without a U, the gap in r²SCAN of a compound with moments on an open d shell can be several times too narrow."]}, "run_times": {"this_property": ["r²SCAN single point with electric field gradients (24 atoms, 128 k-points, spin-polarised): 20 s on 16 vCPUs (AMD EPYC).", "r²SCAN single point (24 atoms, 128 k-points, spin-polarised): 50 s on 16 vCPUs (Intel Xeon).", "Together these used 19 vCPU-minutes."]}}